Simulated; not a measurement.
{"step": "Ge• + NH₃ → Ge–NH₂ + H", "site": "a dangling bond on Ge, backed by three Ge", "place": "0.7 Å into the Ge from interface 1, Ge(001) under SiO₂", "stack": "SiO₂ on Ge(001)", "series": ["a molecule that passivates one dangling bond and frees an H atom (at H97, a dangling bond on Ge, backed by three Ge) in a stack of SiO₂ on Ge(001), by the molecule", "the step X• + NH₃ → X–NH₂ + H (X is the site's own atom), at the dangling bonds in a stack of SiO₂ on Ge(001)"], "model": "The clean cell has 201 atoms and is 11.4 × 11.4 Å in the plane. It repeats 17 Å of Ge and 12 Å of amorphous SiO₂, with no vacuum. In the plane the Ge has r²SCAN's lattice constant (a = 5.677 Å). The film is one small, fully bonded network of about 2.2 g/cm³, which stands in for the glass. The channel's atoms with one, two and three bonds to O number 2, 5 and 0 at interface 1, and 2, 6 and 0 at interface 2. The cell is one of 48 networks that were annealed by switching bonds under a model of springs, with four H atoms on chosen sorts of site. The learned potential PET-MAD relaxed the lowest, and r²SCAN chose among eight for a low energy, a clean gap, a small field in the channel and a usual density. The cell was aged until 47 anneals and pushes with PET-MAD proposed nothing that r²SCAN put 0.01 eV lower. r²SCAN then relaxed its atoms and its period. A real interface has many local structures, and this is only one.", "method": "Plane-wave PAW DFT in our DFT code, with waves that fade out about a cutoff of 510 eV and end at 561, the one k-point (¼, ¼, ¼) and 0.01 eV of Gaussian smearing. A model of springs sketched routes for this step, with its possible partners and the sides from which they meet. PET-MAD and another learned potential followed those, and proposed 6 routes. The meta-GGA r²SCAN took a single point at each one's top, and relaxed the ends of each, with all atoms free in a fixed lattice. It ran a climbing-image nudged elastic band of five inner images on 3 of them, and the one with about the lowest top is given, with a preference for the named bonds and for low ends. The screened hybrid HSE06 then relaxed that route's ends and band again. The values in the double range-separated hybrid HISS and the long-range corrected hybrid LC-ωPBE are single points on HSE06's structures. The values in r²SCAN+rVV10 and the GGA RPBE are single points on r²SCAN's structures. The periodic images of each stage's fitted dipole are removed by this study's own model of layered dielectrics. Every functional's start, top and end were solved with a search for lower electronic states. This is one step at one site of one model, and another mechanism can be lower. The energies have no vibrations, tunnelling or temperature.", "known_errors": "Against 10 measured activation energies of H₂'s reaction with dangling bonds and of the H's loss, with zero-point terms, HSE06 was 0.35 eV off on average (16% of their size). That missed our marks, but beat predicting no change between like cases. The others' mean misses were: HISS 0.36 eV (17%), r²SCAN 0.39 eV (18%). At the Si and Ge of a channel, its barriers counted from H₂ in the gas were on average 0.33 eV too low (21%), and its energies to free an H atom 0.48 eV too high (18%). Some of the measured barriers count from H₂ dissolved in the oxide, which could move that first error by 0.1 eV (6%) either way. Those are all in Si, SiGe, SiC or SiO₂, and no other material's, passivant's or step's energy was checked. In 162 cases drawn at random, a wider search from another seed found a top over 0.1 eV lower in r²SCAN for 11, by up to 1.05 eV (65% of its barrier). In 124 cases, VASP's r²SCAN barrier on the same structures differed by 0.01 eV on average (0.9%). A site alone was relaxed once from the clean stack's structure, with no search for lower forms. ", "notes": ["In HSE06 the step between the relaxed ends differs from its name, as Ge83–Ge92 also breaks, Ge83–N202 also forms and Ge92–N202 is bonded at both ends.", "In HSE06 and r²SCAN the H that is given off ends bonded to Ge92, and not as a free atom.", "In HSE06 the path passes a well of at least 0.54 eV, so it is more than one step, and only one of its tops was climbed.", "In r²SCAN the step between the relaxed ends differs from its name, as Ge83–Ge92 also breaks and Ge92–N202 is bonded at both ends.", "The two paths differ in whether Ge83–N202 changes, so some of the functionals' spread may come from that.", "HSE06's end relaxed to another structure than r²SCAN's, with an atom over 0.7 Å away, so their reaction energies and the barriers from there can't be compared.", "In HSE06, HISS, LC-ωPBE, r²SCAN, r²SCAN+rVV10 and RPBE the start has an electron in the stack's own bands, or on atoms further from the site. Its energy then may depend on this thin cell, so no barrier or reaction energy uses it.", "In HSE06 and HISS the end has an electron in the stack's own bands, or on atoms further from the site. Its energy then may depend on this thin cell, so no barrier or reaction energy uses it.", "In LC-ωPBE the end has spin or a change of bonds elsewhere in the stack. Its energy then depends on this thin cell, so no barrier or reaction energy uses it."], "conventions": "The reaction energy is the end's less the start's. Each is this route's own local minimum, with the reactants or the products side by side, and their lowest form can lie well under it. Atoms keep their numbers in the clean stack, but for added ones and the site's own H, which follow those, and z runs across the layers. Each near atom is given in one periodic image, so a bond may cross the cell's edge. An IAO charge is an atom's charge in our DFT code's intrinsic atomic orbitals.", "bonds_in_HSE06": {"broken": ["Ge83–Ge92", "N202–H205"], "formed": ["Ge83–N202", "Ge92–H205"]}, "reverse_barrier_eV": {"r²SCAN": 0.91, "r²SCAN+rVV10": 0.92, "RPBE": 0.99}, "eV over the neutral dangling bond alone and NH₃ in the gas": {"top": {"HSE06": 1.94, "HISS": 1.93, "LC-ωPBE": 1.89, "r²SCAN": 1.63, "r²SCAN+rVV10": 1.38, "RPBE": 2.44}, "end": {"r²SCAN": 0.72, "r²SCAN+rVV10": 0.46, "RPBE": 1.45}}, "agreement_of_the_functionals": "The hybrids' path and the others' join different structures, so their values can't be compared.", "paths": {"HSE06": {"distance_along_it_angstrom": [0.0, 1.81, 3.97, 5.5, 7.44, 9.83, 12.3], "uncorrected_energy_eV": [0.0, 0.87, 1.71, 1.17, 2.17, 1.39, 0.84], "lengths_angstrom": {"Ge83–Ge92": [2.43, 2.44, 2.43, 2.41, 2.43, 3.32, 3.38], "Ge83–N202": [3.35, 3.35, 3.67, 3.48, 3.5, 3.25, 2.0], "Ge92–N202": [1.99, 2.0, 1.9, 1.83, 1.82, 1.82, 1.95], "Ge92–H205": [2.57, 2.56, 2.51, 3.2, 2.5, 1.53, 1.53], "N202–H205": [1.02, 1.02, 1.34, 2.74, 2.82, 2.63, 2.72]}}, "r²SCAN": {"distance_along_it_angstrom": [0.0, 1.04, 3.11, 5.47, 7.54, 9.24, 11.27], "uncorrected_energy_eV": [0.0, 0.07, 0.8, 1.17, 2.1, 1.35, 1.19], "lengths_angstrom": {"Ge83–Ge92": [2.43, 2.43, 2.43, 2.42, 2.43, 3.02, 3.35], "Ge92–N202": [2.0, 1.99, 2.0, 1.82, 1.83, 1.83, 1.83], "Ge92–H205": [2.58, 2.55, 2.55, 3.1, 2.52, 1.55, 1.53], "N202–H205": [1.02, 1.02, 1.02, 2.46, 2.84, 2.56, 2.7]}}}, "hydrogen's_vibrations_in_r²SCAN": {"moving_atoms_with_all_others_held": ["H205"], "harmonic_modes_per_cm": {"start": [1048, 1171, 3382], "top": [94, 637, 827], "end": [615, 728, 2079]}, "note": "The top's unstable mode needs atoms that are held here, so it isn't among these, and the top's zero-point term keeps a mode too many.", "zero_point_energy_to_add_eV": {"barrier": {"H": -0.251, "D": -0.177}, "reverse_barrier": {"H": -0.115, "D": -0.082}, "reaction_energy": {"H": -0.135, "D": -0.096}}}, "rates": {"about": "Estimates as (kT/h) exp(−barrier/kT), with any zero-point term above, and with no entropy or tunnelling. They are for atoms that already lie as at that end, so the supply of a reactant isn't in them. A barrier under 0.15 eV has none, nor has a path with no top between its ends, or an end that is held or that lies over a dip. The isotope ratio is from the harmonic partition functions of the modes above. An error of 0.1 eV is a factor of 18 at 125 °C, and of 6 at 400 °C.", "reverse at 125 °C": {"log10_per_second": {"r²SCAN": 2.9, "r²SCAN+rVV10": 2.7, "RPBE": 1.8}, "rate_over_that_with_D_for_every_moving_H": 2.0}, "reverse at 400 °C": {"log10_per_second": {"r²SCAN": 7.2, "r²SCAN+rVV10": 7.1, "RPBE": 6.6}, "rate_over_that_with_D_for_every_moving_H": 1.4}}, "electrons_in_HSE06": {"gap of Ge, eV": 0.67, "start": {"iao_charges": {"N202": -0.66, "H203": 0.34, "H204": 0.34, "H205": 0.35, "Ge92": 0.26}, "hirshfeld_spins": {"Ge91": 0.03, "Ge71": 0.03, "Ge84": 0.02, "Ge92": 0.02}}, "top": {"iao_charges": {"N202": -0.83, "H203": 0.3, "H204": 0.31, "H205": -0.06, "Ge92": 0.39}, "hirshfeld_spins": {"H205": 0.22, "Ge84": 0.12, "Ge95": 0.12, "Ge79": 0.1}, "localised orbitals over the valence edge of Ge": [{"eV": 0.91, "spin": "down", "filling": 0.0, "largest_shares": {"H205": 0.17, "Ge79": 0.09, "Ge84": 0.09, "Ge95": 0.07}}]}, "end": {"iao_charges": {"N202": -0.72, "H203": 0.33, "H204": 0.33, "H205": -0.02, "Ge92": 0.36}, "hirshfeld_spins": {"Ge71": 0.03, "Ge79": 0.03, "Ge65": 0.03, "Ge84": 0.03}}}, "ends_in_HSE06": {"start": [{"atom": "N202", "bonds_angstrom": {"H205": 1.015, "H203": 1.02, "H204": 1.025, "Ge92": 1.994}, "bond_angles_degrees": [107.2, 108.0, 108.4, 109.6, 110.0, 113.5]}, {"atom": "H203", "bonds_angstrom": {"N202": 1.02}}, {"atom": "H204", "bonds_angstrom": {"N202": 1.025}}, {"atom": "H205", "bonds_angstrom": {"N202": 1.015}}, {"atom": "Ge92", "bonds_angstrom": {"N202": 1.994, "Ge83": 2.43, "Ge84": 2.453, "Ge91": 2.513}, "bond_angles_degrees": [97.9, 105.9, 108.9, 112.8, 113.2, 116.8]}], "end": [{"atom": "N202", "bonds_angstrom": {"H203": 1.021, "H204": 1.029, "Ge92": 1.946, "Ge83": 2.001}, "bond_angles_degrees": [104.8, 105.7, 108.1, 108.8, 110.9, 117.7]}, {"atom": "H203", "bonds_angstrom": {"N202": 1.021}}, {"atom": "H204", "bonds_angstrom": {"N202": 1.029}}, {"atom": "H205", "bonds_angstrom": {"Ge92": 1.529}}, {"atom": "Ge92", "bonds_angstrom": {"H205": 1.529, "N202": 1.946, "Ge84": 2.429, "Ge91": 2.484}, "bond_angles_degrees": [102.1, 106.9, 109.5, 110.7, 112.5, 114.4]}]}, "near_atoms_in_HSE06_angstrom": {"start": {"H205": [-1.29, 1.73, 1.76], "Ge84": [0.29, 0.75, -1.75], "O152": [0.32, -2.02, 0.03], "Ge92": [-1.78, 1.62, -0.76], "H203": [-2.57, 2.69, 1.39], "N202": [-1.65, 2.39, 1.07], "O136": [1.83, 1.84, 1.35], "O139": [-0.29, -2.2, 2.8], "Ge76": [-1.1, -0.66, -3.26], "Ge91": [-3.61, -0.1, -0.66], "O157": [-2.63, -1.71, 1.94], "H204": [-1.03, 3.2, 1.06], "Si109": [1.37, 3.15, 2.15], "O166": [-3.01, 0.67, 3.07], "O196": [0.27, 2.67, 3.23], "O172": [-4.36, -0.11, 0.96], "Si129": [-3.73, -0.61, 2.35], "O195": [0.7, 4.16, 1.06], "O177": [-0.45, 0.57, 4.7], "Ge83": [-2.62, 3.6, -1.89], "Si114": [-0.41, 2.19, 4.61], "Ge93": [1.61, 4.99, -0.29], "Si103": [-3.32, 1.98, 3.98], "O201": [-1.95, 2.67, 4.49], "O180": [-4.05, 3.05, 3.05], "O171": [-5.27, 3.29, -0.01], "Ge89": [-4.27, 4.68, -0.39], "O137": [-3.87, 5.06, 1.33], "Si120": [-4.6, 4.54, 2.68]}, "top, those over 0.1 Å from the start": {"H205": [0.0, 0.0, 0.0], "O152": [0.61, -2.37, -0.13], "Ge92": [-1.72, 1.72, -0.59], "H203": [-1.49, 1.52, 1.79], "N202": [-1.3, 2.25, 1.11], "O139": [-0.27, -2.12, 2.65], "Ge91": [-3.53, -0.02, -0.66], "H204": [-1.8, 3.08, 1.39], "O196": [0.37, 2.82, 3.33], "O195": [0.77, 4.29, 1.03]}, "end, those over 0.1 Å from the start": {"H205": [-0.98, 0.78, 1.29], "Ge92": [-1.46, 1.05, -0.14], "H203": [-2.46, 3.15, 0.66], "N202": [-1.81, 2.96, -0.1], "H204": [-0.94, 3.45, 0.16], "O166": [-3.11, 0.64, 3.03], "O196": [0.18, 2.66, 3.13], "O172": [-4.44, -0.27, 0.95], "Ge83": [-2.63, 3.79, -1.73], "Ge89": [-4.39, 4.82, -0.36], "O137": [-3.97, 5.14, 1.35]}}, "other_routes_in_r²SCAN": ["Its top lies 0.13 eV over the given one's, and in it Ge83–Ge92 also breaks.", "Its top lies 0.08 eV over the given one's, and in it Ge92–N202 doesn't change as named."], "run_times": ["r²SCAN relaxation in our DFT code (201 atoms): 65 s on 16 vCPUs (AMD EPYC).", "r²SCAN single point with a search for lower states in our DFT code, 5 runs (200 to 204 atoms): 143 to 548 s each on 16 vCPUs (AMD EPYC, AMD EPYC 9755, Intel Xeon).", "sketches of the reaction's routes from a model of springs: 5 s on 2 vCPUs (AMD EPYC).", "searches for saddles and their ends with a learned potential, and not DFT (204 atoms): 123 s on one shared H100.", "r²SCAN single point in our DFT code, 6 runs (204 atoms): 93 to 283 s each on 16 vCPUs (AMD EPYC, AMD EPYC 9755, Intel Xeon).", "r²SCAN relaxation of a reaction's end in our DFT code, 13 runs (200 to 204 atoms): 205 to 1,615 s each on 16 vCPUs (AMD EPYC, Intel Xeon, Intel Xeon Platinum 8375C).", "search of the reaction's routes with the learned potential PET-MAD (204 atoms): 707 s on 16 vCPUs (Intel Xeon).", "r²SCAN elastic band in our DFT code, 3 runs (204 atoms): 1,655 to 3,146 s each on 32 vCPUs (AMD EPYC).", "HSE06 relaxation in our DFT code (201 atoms): 404 s on 16 vCPUs (AMD EPYC).", "HSE06 single point with a search for lower states in our DFT code (201 atoms): 45 s on one H200.", "HSE06 relaxation of a reaction's end in our DFT code, 2 runs (204 atoms): 469 to 1,857 s each on 32 vCPUs (AMD EPYC, Intel Xeon).", "HSE06 elastic band in our DFT code (204 atoms): 494 s on one H100.", "HSE06 single point with a search for lower states in our DFT code, 4 runs (200 to 204 atoms): 44 to 53 s each on one H100.", "HSE06 relaxation of a reaction's end in our DFT code (200 atoms): 25 s on one H100.", "HISS single point with a search for lower states in our DFT code, 4 runs (200 to 204 atoms): 60 to 65 s each on one H100.", "HISS single point with a search for lower states in our DFT code (201 atoms): 64 s on one H200.", "RPBE single point with a search for lower states in our DFT code, 5 runs (200 to 204 atoms): 133 to 850 s each on 16 vCPUs (AMD EPYC, Intel Xeon).", "r²SCAN+rVV10 single point with a search for lower states in our DFT code, 5 runs (200 to 204 atoms): 308 to 632 s each on 16 vCPUs (AMD EPYC 9755, Intel Xeon, Intel Xeon 6975P-C).", "LC-ωPBE single point with a search for lower states in our DFT code, 5 runs (200 to 204 atoms): 75 to 165 s each on one H100.", "r²SCAN displacements of hydrogen in our DFT code, 3 runs (204 atoms): 670 to 875 s each on 16 vCPUs (AMD EPYC, Intel Xeon, Intel Xeon 6975P-C)."]}